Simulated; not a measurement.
{"formula": "CsCaVO4", "space_group": "P2_1/m", "property": "orbital make-up of the electronic states", "method": {"name": "r²SCAN, with Löwdin's projections of the states", "program": "our DFT code", "known_error": "In our tests on 61 crystals, our DFT code and VASP agreed within 0.05 eV on a centre and 1 point on a share nine times in ten, but another choice of orbitals often changes a share by 10 to 60% of itself, and typically moves a centre by 0.1 eV, or by 0.3 for an early metal's d and 0.7 for a metal's p."}, "notes": ["Our DFT code projects the states on free atoms' orbitals, made orthogonal by Löwdin's method, and our own script averages over energy, so counts and shares are approximate.", "A shell's centre is the mean energy of the middle 80% of its filled states, over all its element's atoms, and its marks are the means around their 10% and 90% points. Its count includes its share of the bonds, so a formally empty shell has one too.", "What a shell has below the lowest energy that is counted, as in the 2s bands of N, O and F, is left out, so its count can be short.", "Energies are from the valence-band top, and states are counted down to −12 eV, or −17 for Cs 5p. A shell may have gaps between its marks, so its centre is a mean and needn't be a level. Weight in a distant band can pull a mark far out, and the centre too.", "The shares of the highest filled and the lowest empty state are means over any states that are degenerate with them. Those within 0.3 eV can differ, since a flatter band nearby can outweigh that state.", "The rest of the states lies in shells that aren't named, such as most elements' outer s, or in no orbital, as between the atoms. Most metals' empty p shells aren't projected on, so their neighbours' counts and shares take in part of that weight.", "The empty d shell of Ca is projected on for the shares, and not for the counts.", "The empty d shell of Cs isn't projected on, so the other atoms' shares take in part of that weight.", "The d shell of Ca is wide enough to take in part of the neighbours' states, so its weight in the filled states can be too high.", "These states are calculated without spin–orbit coupling, which would split Cs 5p.", "The remaining notes are on the crystal's structure and ground state.", "In a chromate or an alkali metal's vanadate, the gap in r²SCAN can be too wide, as four were by 15 to 23% in our tests."], "values": {"filled_shells": {"Cs 5p": {"electrons_per_atom": 5.9, "centre_eV": -6.16, "lower_mark_eV": -6.4, "upper_mark_eV": -5.5}, "V 3d": {"electrons_per_atom": 3.0, "centre_eV": -2.46, "lower_mark_eV": -2.9, "upper_mark_eV": -2.0}, "O 2p": {"electrons_per_atom": 5.0, "centre_eV": -1.39, "lower_mark_eV": -2.7, "upper_mark_eV": -0.2}}, "shares_within_0.3_eV_of_the_valence_band_top_percent": {"O 2p": 97, "Ca 3d": 1, "the rest": 2}, "shares_within_0.3_eV_of_the_conduction_band_bottom_percent": {"V 3d": 67, "O 2p": 25, "Ca 3d": 2, "the rest": 6}, "shares_of_the_highest_filled_state_percent": {"O 2p": 98, "the rest": 2}, "shares_of_the_lowest_empty_state_percent": {"V 3d": 65, "O 2p": 20, "Ca 3d": 4, "the rest": 11}}, "structure": {"cell": {"a": 5.83, "b": 5.948, "c": 7.917, "beta": 107.26}, "sites": [["Cs", "2e", 0.2134, 0.25, 0.4347], ["Ca", "2e", 0.2913, 0.25, 0.957], ["V", "2e", 0.7486, 0.25, 0.8501], ["O", "2e", 0.9235, 0.25, 0.7106], ["O", "2e", 0.9442, 0.25, 0.0554], ["O", "4f", 0.4425, 0.5232, 0.1728]], "relaxed_in": "r²SCAN", "starting_structure": "a calculated one from the Alexandria database"}, "ground_state": {"method": "r²SCAN", "program": "our DFT code", "energy_above_hull_meV_per_atom": 0, "magnetic_order": "none"}, "notes_on_the_results": {"notes": ["The highest energy at which Cs 5p holds most of the states is −5.82 eV, and the next band begins 2.70 eV above that."]}, "run_times": {"this_property": ["Our DFT code, r²SCAN single point with density of states, 2 runs (14 atoms, 100 k-points, 800-point k-mesh for the density of states): 23 to 24 s each on 16 vCPUs (AMD EPYC).", "Of these, the runs added for the analysis of the shells (methods run: r²SCAN) used 6.4 vCPU-minutes.", "Of these, the runs added for the analysis of the band edges (methods run: r²SCAN) used 6.1 vCPU-minutes.", "A calculation may also rest on runs that weren't added for it."]}}